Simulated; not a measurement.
{"series": "recombinative desorption, as the crystal changes (reaction: I* + H* → HI(g); face: (111); cover of the other sites: H; site: two neighbouring top atoms)", "what_changes": "the crystal", "about": "These values are gathered from the members' own records, and the series may have further members that aren't given here. A pair of members is compared in the methods that have both. The methods disagree on it if two put it in opposite orders, each by more than any stated margin, and it's otherwise too close to tell if one is within that margin. Signs are counted likewise. A percentage is null where the mean size is within the margin. Agreement between methods doesn't show that they're right.", "quantities": [{"quantity": "the largest rise on the whole way from the reactants to the products, any desorption included, in eV", "methods_and_checks": ["Plane-wave PAW DFT on slabs in the DFT code, with no zero-point terms. A learned potential proposed the structures, r²SCAN+rVV10 converged them, and any other method is a single point on those. This sort of step missed our check against measurements. Against 6 measured barriers to the desorption of H₂ from Si, Ge and diamond, and of HCl and HBr from Ge, with zero-point terms added and the lowest of our mechanisms for each, r²SCAN+rVV10 was off by 0.33 eV on average (15% of their mean size), and too high in 4. On the same structures the error was 0.34 eV (15%) in HSE06-D3(BJ), 0.43 eV (19%) in rev-vdW-DF2, 0.49 eV (21%) in RPBE. Of 8 differences over 0.3 eV between those cases, r²SCAN+rVV10 had the right sign in 8, and was off by 0.63 eV (39%) on average. Most of the references rest on desorption peaks with an assumed prefactor, and are uncertain by about 15%. The largest misses, on diamond, are each for one mechanism. RPBE has no dispersion term, so can put a state that dispersion binds, as it does a large adsorbed molecule, far too high. The methods' agreement is therefore also counted without it."], "members": [{"member": "Ge, at two neighbouring top atoms (Ge–I and Ge–H)", "note": "No saddle was found.", "r²SCAN+rVV10": 2.73, "HSE06-D3(BJ)": 2.86, "rev-vdW-DF2": 2.26, "RPBE": 1.87}, {"member": "Si, at two neighbouring top atoms (Si–I and Si–H)", "note": "No saddle was found.", "r²SCAN+rVV10": 3.32, "HSE06-D3(BJ)": 3.43, "rev-vdW-DF2": 3.29, "RPBE": 2.79}], "agreement": {"margin": 0.03, "all methods but RPBE": {"on_each_member's_sign": {"agree": 2, "disagree": 0}, "on_each_pair's_order": {"agree": 1, "disagree": 0}}, "all methods": {"on_each_member's_sign": {"agree": 2, "disagree": 0}, "on_each_pair's_order": {"agree": 1, "disagree": 0}}, "HSE06-D3(BJ) against r²SCAN+rVV10": {"on_each_member's_sign": {"agree": 2, "disagree": 0}, "on_each_pair's_order": {"agree": 1, "disagree": 0}, "mean_difference": 0.12, "mean_absolute_difference_as_percent_of_the_mean_size": 4.0, "mean_absolute_difference_in_changes_between_members_as_percent_of_their_mean_size": 3.4}, "rev-vdW-DF2 against r²SCAN+rVV10": {"on_each_member's_sign": {"agree": 2, "disagree": 0}, "on_each_pair's_order": {"agree": 1, "disagree": 0}, "mean_difference": -0.25, "mean_absolute_difference_as_percent_of_the_mean_size": 8.3, "mean_absolute_difference_in_changes_between_members_as_percent_of_their_mean_size": 74.6}, "RPBE against r²SCAN+rVV10": {"on_each_member's_sign": {"agree": 2, "disagree": 0}, "on_each_pair's_order": {"agree": 1, "disagree": 0}, "mean_difference": -0.695, "mean_absolute_difference_as_percent_of_the_mean_size": 23.0, "mean_absolute_difference_in_changes_between_members_as_percent_of_their_mean_size": 55.9}}}, {"quantity": "the reaction energy, in eV", "methods_and_checks": ["Plane-wave PAW DFT on slabs in the DFT code, with no zero-point terms. A learned potential proposed the structures, r²SCAN+rVV10 converged them, and any other method is a single point on those. This sort of step missed our check against measurements. Against 6 measured barriers to the desorption of H₂ from Si, Ge and diamond, and of HCl and HBr from Ge, with zero-point terms added and the lowest of our mechanisms for each, r²SCAN+rVV10 was off by 0.33 eV on average (15% of their mean size), and too high in 4. On the same structures the error was 0.34 eV (15%) in HSE06-D3(BJ), 0.43 eV (19%) in rev-vdW-DF2, 0.49 eV (21%) in RPBE. Of 8 differences over 0.3 eV between those cases, r²SCAN+rVV10 had the right sign in 8, and was off by 0.63 eV (39%) on average. Most of the references rest on desorption peaks with an assumed prefactor, and are uncertain by about 15%. The largest misses, on diamond, are each for one mechanism. RPBE has no dispersion term, so can put a state that dispersion binds, as it does a large adsorbed molecule, far too high. The methods' agreement is therefore also counted without it."], "members": [{"member": "Ge, at two neighbouring top atoms (Ge–I and Ge–H)", "r²SCAN+rVV10": 2.73, "HSE06-D3(BJ)": 2.86, "rev-vdW-DF2": 2.26, "RPBE": 1.87}, {"member": "Si, at two neighbouring top atoms (Si–I and Si–H)", "r²SCAN+rVV10": 3.32, "HSE06-D3(BJ)": 3.43, "rev-vdW-DF2": 3.29, "RPBE": 2.79}], "agreement": {"margin": 0.03, "all methods but RPBE": {"on_each_member's_sign": {"agree": 2, "disagree": 0}, "on_each_pair's_order": {"agree": 1, "disagree": 0}}, "all methods": {"on_each_member's_sign": {"agree": 2, "disagree": 0}, "on_each_pair's_order": {"agree": 1, "disagree": 0}}, "HSE06-D3(BJ) against r²SCAN+rVV10": {"on_each_member's_sign": {"agree": 2, "disagree": 0}, "on_each_pair's_order": {"agree": 1, "disagree": 0}, "mean_difference": 0.12, "mean_absolute_difference_as_percent_of_the_mean_size": 4.0, "mean_absolute_difference_in_changes_between_members_as_percent_of_their_mean_size": 3.4}, "rev-vdW-DF2 against r²SCAN+rVV10": {"on_each_member's_sign": {"agree": 2, "disagree": 0}, "on_each_pair's_order": {"agree": 1, "disagree": 0}, "mean_difference": -0.25, "mean_absolute_difference_as_percent_of_the_mean_size": 8.3, "mean_absolute_difference_in_changes_between_members_as_percent_of_their_mean_size": 74.6}, "RPBE against r²SCAN+rVV10": {"on_each_member's_sign": {"agree": 2, "disagree": 0}, "on_each_pair's_order": {"agree": 1, "disagree": 0}, "mean_difference": -0.695, "mean_absolute_difference_as_percent_of_the_mean_size": 23.0, "mean_absolute_difference_in_changes_between_members_as_percent_of_their_mean_size": 55.9}}}]}